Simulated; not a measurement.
{"formula": "ThO2", "space_group": "Fm-3m", "property": "relaxed structure and ground state", "method": {"name": "rVV10", "program": "VASP 6.6.1", "in_general": "The crystal is relaxed with density functional theory in VASP, a plane-wave PAW code, using rVV10, a nonlocal van der Waals functional, with spin. DFT starts from a learned potential's guess (PET-MAD or PET-OMat) where that lies near the starting structure, and from the starting structure too where the guess goes far. A few collinear magnetic orders are tried wherever a moment survives, and the relaxation keeps the starting symmetry unless such an order lowers it. All this is at 0 K, for perfectly ordered crystals, without zero-point energy, spin–orbit coupling or a Hubbard U. VASP gives the energies, forces and stresses, and our own optimiser moves the atoms and the cell, with the stress corrected for the finite cutoff."}, "notes": ["Thorium has no stable isotope, so this crystal is radioactive."], "structure": {"cell": {"a": 5.659}, "sites": [["Th", "4a", 0, 0, 0], ["O", "8c", 0.25, 0.25, 0.25]], "relaxed_in": "rVV10", "starting_structure": "a measured one from the Crystallography Open Database", "before_relaxation": {"space_group": "Fm-3m", "cell": {"a": 5.592}, "sites": [["Th", "4a", 0, 0, 0], ["O", "8c", 0.25, 0.25, 0.25]]}}, "values": {"volume_Å3_per_atom": 15.1, "density_g_per_cm3": 9.68, "formation_energy_eV_per_atom": -4.121, "band_gap_eV": 4.33, "least_direct_gap_eV": 4.4, "magnetic_order": "none"}, "measured": ["Measured at an unlisted temperature: a = 5.592 Å (Hund and Dürrwächter, Zeitschrift für anorganische und allgemeine Chemie 265, 67, 1951; COD 1541590). The relaxed volume is 3.6% larger."], "notes_on_the_results": {"notes": ["Relaxed ThO₂: space group Fm-3m, 3 atoms in the primitive cell, 15.10 Å³ per atom, 9.68 g/cm³", "Neighbours: Th has 8 O at 2.45 Å [ThO₈ cube]. O has 4 Th at 2.45 Å.", "Formation energy: −4.121 eV per atom, from fcc Th (space group Fm-3m) and O₂ molecules.", "Magnetism: no moments survive from a start with parallel spins.", "Band gap (rVV10): 4.33 eV, indirect, from a point near k = (0.52, 0.52, 0) to a point near k = (0.65, 0.65, 0). At their nearest, the two edges' k-points lie 0.21 Å⁻¹ apart. The least direct gap is 4.40 eV, at a point near k = (0.61, 0.61, 0). Here k is in the reciprocal axes of the conventional cell."]}, "run_times": {"this_calculation": ["VASP, rVV10 single point, 2 runs (3 atoms): 14 s (432 k-points) and 17 s (5×5×5 k-mesh, spin-polarised, light settings) on 16 vCPUs.", "The learned potential PET-OMat, finite-difference Hessian to precondition DFT's relaxation (3 atoms): 7 s on 4 vCPUs (Intel Xeon).", "VASP, rVV10 relaxation (3 atoms, 5×5×5 k-mesh, 3 steps): 25 s on 16 vCPUs (AMD EPYC).", "VASP, rVV10 single point with band energies (3 atoms, 6×6×6 k-mesh, bands at 104 k-points): 20 s on 16 vCPUs (AMD EPYC).", "Together these used 21 vCPU-minutes."]}}